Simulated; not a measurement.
{"formula": "Ca3SeS2", "space_group": "P-3m1", "property": "band gap", "method": {"name": "HSE06, without phonons or spin–orbit coupling, but for the values that name the coupling", "program": "dft", "known_error": "In our tests on 150 semiconductors to which it gave 1 to 4 eV, HSE06 missed the measured gap by 0.3 eV on average, and was up to about 1 eV too narrow in ionic ones."}, "notes": ["In our tests on 16 gaps under 4 eV, HSE06 with the coupling was 0.2 eV narrower than measured on average, and it can be 1 eV narrower in an ionic crystal."], "structure": {"cell": {"a": 4.083, "c": 10.008}, "sites": [["Ca", "1a", 0, 0, 0], ["Ca", "2d", "1/3", "2/3", 0.3255], ["Se", "1b", 0, 0, 0.5], ["S", "2d", "1/3", "2/3", 0.8372]], "relaxed_in": "r²SCAN", "starting_structure": "a calculated one from the Open Quantum Materials Database"}, "values": {"band_gap_eV": 3.11, "gap_type": "indirect", "valence_top_at": "Γ", "conduction_bottom_at": "M", "least_direct_gap_eV": 3.93, "least_direct_gap_at": "M", "band_gap_with_spin_orbit_eV": 3.02}, "ground_state": {"method": "r²SCAN", "program": "dft", "energy_above_hull_meV_per_atom": 7, "band_gap_eV": 2.56, "magnetic_order": "none"}, "notes_on_the_results": {"notes": ["The gap with spin–orbit coupling is HSE06's, less the 0.09 eV that the coupling takes from the gap in r²SCAN on this structure."]}, "run_times": {"this_property": ["HSE06 single point (6 atoms, 72 k-points): 10 s on 16 vCPUs (AMD EPYC).", "r²SCAN+SOC single point with band energies (6 atoms, 72 k-points, with a search for the band edges over many further k-points): 8 s on 16 vCPUs (AMD EPYC).", "Together these used 4.8 vCPU-minutes.", "Of these, the runs added for a study of the band edges with spin–orbit coupling (methods run: r²SCAN+SOC) used 2.1 vCPU-minutes.", "A calculation may also rest on runs that weren't added for it."]}}